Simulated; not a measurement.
{"formula": "Zr11Co4Cu9", "space_group": "Cmmm", "property": "magnetic ground state among collinear orders", "method": {"name": "r²SCAN", "program": "dft", "known_error": "On metals with no moment on V to Ni or in an f shell in our tests, it told rightly whether a magnet has a net moment or is an antiferromagnet in 4 of 7, gave moments to 7 of 18 that have no magnetic order, and made weak magnets' moments several times too large. Its competing phases and elements may have used any of our builds. Put on one zero, their energies agreed within 0.13 meV per atom in nine of ten, but about one magnetic run in fifty ended in another state."}, "notes": ["The moments are spins alone, and a site's is that within a sphere whose radius is about 0.4 of its atom's shortest bond.", "A label such as Zr1 counts that element's sites, in the structure's order.", "The polarisation is averaged over about 0.1 eV.", "r²SCAN puts the magnetic metals Cr, Fe and Co too low in energy beside many of their compounds, so one that has been made can seem unstable, most of all where that element is among its competing phases.", "r²SCAN can give a metal moments that are too large, or that the real one lacks, and can choose the wrong order."], "caution": "Some of these results are doubtful; see the notes after them.", "structure": {"cell": {"a": 12.719, "b": 19.414, "c": 3.203}, "sites": [["Zr", "2a", 0, 0, 0], ["Zr", "4g", 0.2998, 0, 0], ["Zr", "4i", 0, 0.1669, 0], ["Zr", "4i", 0, 0.3694, 0], ["Zr", "8p", 0.2371, 0.1696, 0], ["Co", "8q", 0.1519, 0.4002, 0.5], ["Cu", "2c", 0.5, 0, 0.5], ["Cu", "8q", 0.105, 0.267, 0.5], ["Cu", "8q", 0.1432, 0.0683, 0.5]], "relaxed_in": "r²SCAN", "starting_structure": "a calculated one from the Alexandria database"}, "values": {"magnetic_order": "ferromagnetic", "kind_of_order_is_decided_in_this_method": false, "net_moment_μB_per_formula_unit": 3.57, "magnetisation_T": 0.11, "site_moments_μB": {"Zr1": 0.17, "Zr3": 0.57, "Zr5": 0.13, "Cu2": 0.04, "Cu3": 0.04}, "spin_polarisation_at_fermi_level_percent": 4, "list_of_orders": [{"order": "parallel spins", "energy_meV_per_magnetic_atom": 0}, {"order": "spins opposed in none of the Zr3–Zr3 pairs at 3.20 Å, none at 6.48 Å and half at 7.13 Å", "energy_meV_per_magnetic_atom": 3.6}, {"order": "spins opposed in none of the Zr3–Zr3 pairs at 3.20 Å, none at 6.48 Å and all at 7.13 Å", "energy_meV_per_magnetic_atom": 7.5}, {"order": "spins opposed in half of the Zr3–Zr3 pairs at 3.20 Å, none at 6.48 Å and none at 7.13 Å", "energy_meV_per_magnetic_atom": 8.0}, {"order": "spins opposed in all of the Zr3–Zr3 pairs at 3.20 Å, none at 6.48 Å and none at 7.13 Å (0.4 μB on Zr)", "energy_meV_per_magnetic_atom": 25}]}, "ground_state": {"method": "r²SCAN", "program": "dft", "energy_above_hull_meV_per_atom": 66}, "notes_on_the_results": {"notes": ["By their coarse meshes of k-points, the list's energies can be several meV off.", "The magnetic order is undecided, since the lowest states are too close to rank with confidence. One of them has opposed spins and no net moment, and the values are for another.", "This is the lowest state found from 15 collinear starts. The list's distances and energies, per magnetic atom, are from rougher runs with fewer k-points, on the structure relaxed from parallel spins. With the two compared states relaxed and with the full k-points, the best other state lies 2.6 meV per magnetic atom higher. The list leaves out further states, from +12.8 up. The atoms that count as magnetic here are 2/11 of the Zr."]}}